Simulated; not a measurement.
{"formula": "BaPbNiF6", "space_group": "P3", "property": "band gap", "method": {"name": "HSE06, without phonons or spin–orbit coupling, but for the values that name the coupling", "program": "dft", "known_error": "In our tests on 44 magnetic insulators of 3d metals, HSE06 missed the measured gap, mostly an edge of absorption, by 0.7 eV on average, and was usually too wide."}, "notes": ["The least direct gap is taken within one spin.", "HSE06's band edges were sought on its k-mesh, at points where the ground state's bands lie at or near their edges, and where its own levels pointed to a narrower gap. So a place that symmetry doesn't fix is usually taken from those bands, and is only rough.", "Excitations within a partly filled d shell can absorb light far below this gap.", "That is with the moments along c, and is only an estimate, since a magnet's band edges may be other states in the two methods.", "Coordinates of k are in the reciprocal axes of the conventional cell.", "The remaining notes are on the crystal's structure and ground state.", "r²SCAN+U can choose the wrong magnetic order, or give one to a crystal that really has none."], "caution": "The crystal's structure or ground state is in some doubt; see the notes after the results.", "values": {"band_gap_eV": 6.07, "gap_type": "indirect", "valence_top_at": "near k = (0.66, −0.34, 0.37)", "conduction_bottom_at": "M", "least_direct_gap_eV": 6.14, "least_direct_gap_at": "L", "band_gap_with_spin_orbit_eV": 5.72, "sizes_of_the_largest_moments_within_atomic_spheres_μB": {"Ni": 1.75}}, "structure": {"cell": {"a": 5.78, "c": 4.468}, "sites": [["Ba", "1a", 0, 0, 0], ["Pb", "1b", "1/3", "2/3", 0.4827], ["Ni", "1c", "2/3", "1/3", 0.3002], ["F", "3d", 0.0122, 0.4677, 0.071], ["F", "3d", 0.3239, 0.2163, 0.521]], "relaxed_in": "r²SCAN+U (U = 2.4 eV on Ni)", "starting_structure": "a calculated one from the Alexandria database"}, "ground_state": {"method": "r²SCAN+U", "program": "dft", "energy_above_hull_meV_per_atom": 14, "band_gap_eV": 5.06, "band_gap_with_spin_orbit_eV": 4.71, "magnetic_order": "ferromagnetic", "kind_of_order_is_decided_in_this_method": false}, "notes_on_the_results": {"notes": ["Both edges belong to the minority spin.", "The gap with spin–orbit coupling is HSE06's, less the 0.35 eV that the coupling takes from the gap in r²SCAN+U on this structure.", "The remaining notes are on the crystal's structure and ground state.", "The crystal's relaxation began in space group P1 with 9 atoms in the primitive cell, and ended within 0.03 Å of the higher symmetry of space group P3.", "The magnetic order is undecided, since the lowest states are too close to rank with confidence.", "The gap depends on the order: in r²SCAN+U and on the same k-points, another state, with opposed spins and no net moment, has a gap that is 0.14 eV wider."]}, "run_times": {"this_property": ["HSE06 single point with band energies (9 atoms, 60 k-points, bands at 9 k-points, spin-polarised): 54 s on 16 vCPUs (Intel Xeon)."]}}